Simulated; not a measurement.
{"formula": "Sr2Au4Sn3Bi", "space_group": "P-4m2", "property": "plasma frequency and Fermi velocity", "method": {"name": "r²SCAN", "program": "The DFT code and BoltzTraP2 26.3.1", "known_error": "In our tests on 28 metals, its plasma frequencies missed the measured ones by 13% in the median and were mostly too high, most of all in the magnets Fe and FeSn, at 1.7 and 2.6 times the measured."}, "notes": ["BoltzTraP2 interpolated the bands from 1350 irreducible k-points. The sums over the Fermi surface are at 300 K, without spin–orbit coupling. The plasma frequency is Drude's, unscreened. All electrons are taken to have one mean free path λ, which isn't calculated. Correlations that make electrons heavier are left out."], "structure": {"cell": {"a": 4.764, "c": 11.439}, "sites": [["Sr", "2g", 0, 0.5, 0.2344], ["Au", "1a", 0, 0, 0], ["Au", "1b", 0.5, 0.5, 0], ["Au", "2g", 0, 0.5, 0.6451], ["Sn", "1c", 0.5, 0.5, 0.5], ["Sn", "2g", 0, 0.5, 0.8768], ["Bi", "1d", 0, 0, 0.5]], "relaxed_in": "r²SCAN", "starting_structure": "a calculated one from the Alexandria database"}, "values": {"plasma_frequency_eV": 4.32, "rms_fermi_velocity_1e5_m_per_s": 7.07, "resistivity_times_mean_free_path_1e-16_ohm_m2": 19.7, "lowest_plasma_frequency_eV": 3.58, "highest_plasma_frequency_eV": 4.64, "resistivity_times_mean_free_path_along_best_axis_1e-16_ohm_m2": 17.1, "resistivity_times_mean_free_path_along_worst_axis_1e-16_ohm_m2": 28.2}, "ground_state": {"method": "r²SCAN", "program": "dft", "energy_above_hull_meV_per_atom": 14, "magnetic_order": "none"}, "notes_on_the_results": {"notes": ["The plasma frequency is 4.64 eV in the ab plane and 3.58 along c, with a root mean square of 4.32. On their own k-mesh, these sums have 0.37 states per eV and atom at the Fermi level.", "The resistivity times λ is 17.1 × 10⁻¹⁶ Ω m² in the ab plane and 28.2 along c, with a harmonic mean of 19.7."]}, "run_times": {"this_property": ["r²SCAN single point with band energies (10 atoms, 192 k-points, bands at 40 k-points): 32 s on 4 vCPUs (AMD EPYC).", "r²SCAN single point with band energies, 9 runs (10 atoms, 192 k-points): from 15 s (bands at 92 k-points) to 53 s (bands at 320 k-points) on 16 vCPUs (AMD EPYC), summing to 5.6 min.", "BoltzTraP2, band interpolation and Boltzmann transport, 5 runs (10 atoms, 4 bands): from 6 s (40 irreducible k-points) to 15 s (1,350 irreducible k-points) on 4 vCPUs (AMD EPYC), summing to 41 s.", "Together these used 95 vCPU-minutes."]}}